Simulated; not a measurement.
{"formula": "La3Ag2Au", "space_group": "Cmmm", "property": "electric field gradients and quadrupole couplings", "method": {"name": "r²SCAN", "program": "dft", "known_error": "These runs use's own PAW data, which differ from the ground state's."}, "notes": ["The gradients are for atoms at rest. Vzz is the tensor's principal value of largest size. A coupling is the size of eQVzz/h, for the isotope's tabulated quadrupole moment Q (Stone, IAEA, INDC(NDS)-0833, 2021). A site's number counts its element's sites in the structure's order.", "Spin–orbit coupling is left out, which can move the gradients at and beside Au. In our tests it moved some heavy elements' by next to nothing, and Bi's in Bi₂Se₃ by over half."], "caution": "Some of these results are doubtful; see the notes after them.", "structure": {"cell": {"a": 5.334, "b": 16.113, "c": 3.828}, "sites": [["La", "2a", 0, 0, 0], ["La", "4i", 0, 0.3397, 0], ["Ag", "4j", 0, 0.1759, 0.5], ["Au", "2c", 0.5, 0, 0.5]], "relaxed_in": "r²SCAN", "starting_structure": "a calculated one from the Alexandria database"}, "values": {"sites": {"La1": {"Vzz_1e21_V_per_m2": 4.19, "asymmetry": 0.17, "isotope": "139La", "quadrupole_coupling_size_MHz": 20.9, "highest_NQR_line_MHz": 4.46}, "La2": {"Vzz_1e21_V_per_m2": 1.76, "asymmetry": 0.66, "isotope": "139La", "quadrupole_coupling_size_MHz": 8.78, "highest_NQR_line_MHz": 1.79}, "Ag": {"Vzz_1e21_V_per_m2": 0.48, "asymmetry": 0.01}, "Au": {"Vzz_1e21_V_per_m2": -5.35, "asymmetry": 0.52, "Vzz_axis": "along a", "isotope": "197Au", "quadrupole_coupling_size_MHz": 70.8, "highest_NQR_line_MHz": 37.0}}}, "ground_state": {"method": "r²SCAN", "program": "dft", "energy_above_hull_meV_per_atom": 21, "magnetic_order": "none"}, "notes_on_the_results": {"notes": ["By Löwdin's projections in the DFT code, Au's d orbitals hold 9.57 electrons, and dxy + dx²−y² − (dxz + dyz)/2 − dz² is −0.01, with z along the axis of Vzz. These counts move charge from anions to cations, so they compare only between sites with like neighbours, and to about 0.03 electron. A positive imbalance makes Vzz more positive, but uneven p orbitals, which aren't counted, often outweigh it.", "The gradient at Au is less sure than the known error says. Those of linear gold(I) were 11 to 38% too small, and those of square-planar gold(III) up to 1.9 mm/s off, most of all where the measured one is near zero.", "At La1, La2 and Ag, a coarser mesh of k-points may change the gradient by up to a quarter, or by 0.04 × 10²¹ V/m² where it is small."]}, "run_times": {"this_property": ["r²SCAN single point with electric field gradients (6 atoms, 2,250 k-points): 2.7 min on 4 vCPUs (Intel Xeon).", "r²SCAN single point with electric field gradients on a coarser k-mesh as a check (6 atoms, 1,188 k-points): 31 s on 4 vCPUs (Intel Xeon).", "r²SCAN single point (6 atoms, 486 k-points): 19 s on 4 vCPUs (AMD EPYC).", "Together these used 14 vCPU-minutes."]}}